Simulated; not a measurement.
{"formula": "CaSnO3", "space_group": "Pnma", "property": "point defect", "of": {"defect": "La on Ca's site"}, "method": {"name": "r²SCAN supercell at one k-point, searched from several starting structures in PBEsol, relaxed in VASP, given its energies by single points in our DFT code, corrected for its size, and set against HSE06's band edges", "program": "VASP 6.6.1 for the supercells' structures, with our DFT code for their energies, our DFT code for the band edges and the permittivity, and pydefect 0.10.1 for the correction", "known_error": "Twenty donors' levels were 0.15 eV from measured ones on average, but the seven deeper than 0.1 eV were 0.4 off and the worst 1.4; formation energies were 0.5 eV off for Schottky and Frenkel pairs, nearly all in halides, and a like calculation of neutral oxygen vacancies was 0.8 eV off. All those tests but the oxygen vacancies' had VASP's energies for the supercells, and not our DFT code's. The cells weren't relaxed again in our DFT code, which would usually change the energies only slightly."}, "notes": ["Charges from +1 to −1 were calculated, in a supercell of 80 atoms whose images lie 11.0 Å apart. There, at one mean-value k-point, away from Γ, VASP relaxed eight defect structures with PBEsol, and then, with r²SCAN, the best at each charge that the defect held. A relaxation stops, often at its first step in the second functional, once it is predicted to gain under 4 meV more in the first or 8 meV in the second, and that gain is counted. One that runs out of steps may have up to 50 meV left. The size correction (after Kumagai and Oba) uses a static permittivity of 14 to 21 by axis.", "The remaining notes are on the crystal's structure and ground state.", "The gap in r²SCAN is typically 20 to 30% too narrow, by our tests."], "caution": "Some of these results are doubtful; see the notes after them.", "values": {"host_band_gap_eV": 4.19, "stable_charges": [1, 0], "further_charges_may_be_stable": true, "transition_levels": [{"charges": "+1/0", "above_valence_band_eV": 4.16, "below_conduction_band_eV": 0.02, "kind": "shallow donor"}], "formation_energy_with_fermi_level_at_valence_band_top_eV": {"+1": -3.04, "0": 1.13}, "formation_energy_with_fermi_level_in_mid_gap_eV": -0.94, "growth_for_these_energies": {"favours_the_defect": "most", "chemical_potentials_from_elements_at_0_K_eV": {"La": -5.19, "Ca": -3.68}, "in_equilibrium_with": ["elemental Sn", "solid Ca₂SnO₄ from the Materials Project", "solid La₂Sn₂O₇ from the Materials Project"]}}, "structure": {"cell": {"a": 5.684, "b": 7.894, "c": 5.513}, "sites": [["Ca", "4c", 0.0533, 0.25, 0.4859], ["Sn", "4a", 0, 0, 0], ["O", "4c", 0.4614, 0.25, 0.6036], ["O", "8d", 0.2013, 0.5543, 0.6979]], "relaxed_in": "r²SCAN", "starting_structure": "a measured one from the Crystallography Open Database"}, "ground_state": {"method": "r²SCAN", "program": "our DFT code", "energy_above_hull_meV_per_atom": 0, "magnetic_order": "none"}, "notes_on_the_results": {"notes": ["Aligned by the mean electrostatic potential, HSE06's valence-band top lies 0.80 eV below r²SCAN's, and its conduction-band bottom 0.11 eV above r²SCAN's, whose gap is 3.27 eV with the supercell's settings. These values leave out spin–orbit coupling, which hardly changes the ground state's gap. Unless it is said below, a deep level stays put while those edges move, so its depth changes by that edge's shift.", "The formation energies and levels are from single points in our DFT code with r²SCAN, at the same k-point, on the structures that VASP relaxed: the perfect cell's and the defect's at a charge of +1. The elements' energies are our DFT code's too, as the chemical potentials are. The structures, the spins, the orbitals that decide which states count and the band masses are VASP's. So are r²SCAN's own gap and band edges above.", "The level (+1/0) is shallow: no deeper state of its electron was found by a search that began in PBEsol, and a hydrogen-like model with a calculated band mass of 0.41 free-electron masses binds it by roughly 0.022 eV.", "At a charge of +1, it has 8 O at 2.37 to 2.74 Å, where Ca had 8 O at 2.32 to 2.80 Å.", "Where La has a partly filled d or f shell, its levels are less sure, since r²SCAN misplaces such a shell. At a charge of −1 the extra electrons spread widely from each of the search's usual starting structures that settled in PBEsol, whose conduction band lies too low. So four distorted starting structures were relaxed again at a k-point where that band lies 0.60 eV higher. None gave a settled structure with those electrons localised in the gap. A DX centre isn't ruled out.", "O₂ is taken as no richer than at 1000 K and 1 bar, and all else is at 0 K. With the Fermi level less than 3.04 eV above the valence-band top its energy is below zero, so it would form until it had pushed the Fermi level back.", "Only the nearest neighbours are listed, so longer bonds may be left out. HSE06 often makes so wide a gap too narrow, by a few tenths of an eV or, in the widest, by over 2 eV, so levels may lie further from one edge or both than is given, and one just inside the true gap may be missed. The edges' error also passes into the formation energies of charged states, and of those with a shallow or localised carrier."]}, "run_times": {"this_property": ["Our DFT code, r²SCAN single point, 3 runs: from 11 s (20 atoms, 36 k-points) to 34 s (80 atoms, 1 k-point, charged cell) on 4 vCPUs, summing to 76 s.", "Our DFT code, HSE06 single point with band energies (20 atoms, 24 k-points, bands at 3 k-points): 56 s on 16 vCPUs (AMD EPYC).", "Our DFT code, r²SCAN single point with band energies (20 atoms, 90 k-points, bands at 4 k-points): 15 s on 4 vCPUs (AMD EPYC).", "Our DFT code, r²SCAN DFPT Γ-point phonons, permittivity and Born charges with their ground state (20 atoms, 36 k-points, further k-points of its own for the field's response): 36 s on 16 vCPUs (AMD EPYC).", "pydefect, finite-size charge corrections, 10 runs: 2 to 3 s each on 4 vCPUs (AMD EPYC), summing to 21 s.", "Its runs, timed or not, include those on the perfect crystal, and any on an element, but not those behind its hull of competing phases."]}}